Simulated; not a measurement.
{"formula": "Ca2Pd2Si", "space_group": "Immm", "property": "band gap", "method": {"name": "HSE06, without phonons or spin–orbit coupling", "program": "dft", "known_error": "In our tests HSE06 closed several narrow gaps, of up to 0.3 eV, and an optical one of 0.75 eV. A zero can also be false where the real crystal has a lower symmetry."}, "caution": "The crystal's structure or ground state is in some doubt; see the notes after the results.", "structure": {"cell": {"a": 4.132, "b": 5.58, "c": 8.989}, "sites": [["Ca", "4i", 0, 0, 0.3045], ["Pd", "4g", 0, 0.2463, 0], ["Si", "2b", 0, 0.5, 0.5]], "relaxed_in": "r²SCAN", "starting_structure": "a calculated one from the Alexandria database"}, "values": {"band_gap_eV": 0.0}, "ground_state": {"method": "r²SCAN", "program": "dft", "energy_above_hull_meV_per_atom": 39, "band_gap_eV": 0.0, "magnetic_order": "none"}, "notes_on_the_results": {"notes": ["The remaining notes are on the crystal's structure and ground state.", "The crystal lies 39 meV per atom above another structure of this formula, one built by analogy with a form of Ca₂Pd₂Ge, in space group Fdd2."]}, "run_times": {"this_property": ["HSE06 single point with band energies (5 atoms, 135 k-points, bands at 7 k-points): 13 s on 16 vCPUs (Intel Xeon)."]}}